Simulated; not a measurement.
{"formula": "Li4GeS4", "space_group": "Pnma", "property": "relaxed structure and ground state", "method": {"name": "r²SCAN", "program": "ABINIT 10.8.3", "in_general": "The crystal is relaxed with density functional theory in ABINIT, a plane-wave PAW code, using r²SCAN, a meta-GGA functional, with spin. DFT starts from a learned potential's guess (PET-MAD or PET-OMat) where that lies near the starting structure, and from the starting structure too where the guess goes far. A few collinear magnetic orders are tried wherever a moment survives, and the relaxation keeps the starting symmetry unless such an order lowers it. All this is at 0 K, for perfectly ordered crystals, without zero-point energy, spin–orbit coupling, a Hubbard U or long-range dispersion forces. ABINIT's PAW files are the JTH set, which was made with PBE."}, "values": {"volume_Å3_per_atom": 18.73, "density_g_per_cm3": 2.25, "formation_energy_eV_per_atom": -1.212, "band_gap_eV": 2.92, "least_direct_gap_eV": 3.0, "magnetic_order": "none"}, "structure": {"cell": {"a": 14.072, "b": 7.75, "c": 6.181}, "sites": [["Li", "4a", 0, 0, 0], ["Li", "4c", 0.0875, 0.25, 0.3722], ["Li", "8d", 0.1779, 0.5013, 0.8136], ["Ge", "4c", 0.4112, 0.25, 0.8511], ["S", "4c", 0.0623, 0.25, 0.7683], ["S", "4c", 0.414, 0.25, 0.2093], ["S", "8d", 0.1562, 0.514, 0.2183]], "relaxed_in": "r²SCAN", "starting_structure": "a measured one from the Crystallography Open Database", "before_relaxation": {"space_group": "Pnma", "cell": {"a": 14.034, "b": 7.755, "c": 6.15}, "sites": [["Li", "4a", 0, 0, 0], ["Li", "4c", 0.0873, 0.25, 0.3685], ["Li", "8d", 0.1768, 0.5027, 0.8003], ["Ge", "4c", 0.4108, 0.25, 0.8506], ["S", "4c", 0.061, 0.25, 0.7685], ["S", "4c", 0.4129, 0.25, 0.2034], ["S", "8d", 0.1572, 0.5149, 0.2242]]}}, "measured": ["Measured at an unlisted temperature: a = 14.034 Å, b = 7.755 Å and c = 6.150 Å (Solid State Ionics 154, 789, 2002; COD 1531922). The relaxed volume is 0.7% larger. In the measured cell, the relaxed fractional coordinates put every atom within 0.09 Å of its measured place."], "notes_on_the_results": {"notes": ["Relaxed Li₄GeS₄: space group Pnma, 36 atoms in the primitive cell, 18.73 Å³ per atom, 2.25 g/cm³", "Neighbours: Li1 has 6 S (2 at 2.56, 2 at 2.58 and 2 at 2.91 Å) and 2 Li at 2.76 Å [LiS₆ octahedron, uneven bonds, angles 87 to 93°]. Li2 and Li3 have 4 S at 2.41 to 2.55 Å [LiS₄, with angles of 93 to 124°]. Ge has 4 S (1 at 2.21, 2 at 2.22 and 1 at 2.25 Å) [GeS₄ tetrahedron]. S1 has 1 Ge at 2.25 Å and 5 Li (1 at 2.47, 2 at 2.55 and 2 at 2.56 Å). S2 has 1 Ge at 2.21 Å and 5 Li (2 at 2.41, 1 at 2.49 and 2 at 2.91 Å). S3 has 1 Ge at 2.22 Å and 4 Li at 2.41 to 2.58 Å. The shortest Li–Ge distance is 3.01 Å.", "Formation energy: −1.212 eV per atom, from bcc Li (space group Im-3m), Ge (space group Fd-3m) and orthorhombic S₈ (space group Fddd).", "Magnetism: no moments survive from a start with parallel spins.", "Band gap (r²SCAN): 2.92 eV, indirect, from Γ to a point near k = (0, 0, 0.33). The least direct gap is 3.00 eV, at Γ. Here k is in the reciprocal axes of the conventional cell."]}, "run_times": {"this_calculation": ["The learned potential PET-MAD, first guess at the structure, which DFT may not use (36 atoms): 14 s on 4 vCPUs (Intel Xeon).", "ABINIT, r²SCAN single point, 2 runs (36 atoms): 9.6 min (36 k-points) and 24 min (8 k-points, spin-polarised, light settings) on 16 vCPUs (AMD EPYC).", "The learned potential PET-OMat, finite-difference Hessian to precondition DFT's relaxation (36 atoms): 8 s on 4 vCPUs (Intel Xeon).", "ABINIT, r²SCAN relaxation (36 atoms, 8 k-points, 3 steps): 18 min on 16 vCPUs (AMD EPYC).", "ABINIT, r²SCAN single point with band energies (36 atoms, 18 k-points, bands at 62 k-points): 18 min on 16 vCPUs (AMD EPYC).", "Together these used 18 vCPU-hours."]}}